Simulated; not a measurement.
{"formula": "Rb2KAl3F12", "space_group": "R-3m", "property": "phonon spectrum", "method": {"name": "harmonic phonons by finite displacements in r²SCAN", "program": "Our DFT code for the forces and phonopy 4.13 for the interpolation, with our own scripts for the force constants and sums", "known_error": "In our tests of r²SCAN, 11 of 136 crystals with a measured structure had an imaginary mode, and in 7 crystals whose lowest mode was at 20i to 73i cm⁻¹, VASP's lay within 9 cm⁻¹ of it."}, "notes": ["The force constants are from frozen waves at 4 distinct wavevectors, on a superlattice that is at least 14 Å across.", "The LO–TO splitting is from Born charges and ε∞ found by perturbation theory in our DFT code with r²SCAN.", "The optical frequencies at Γ are without the shift of the longitudinal modes.", "The zone's boundary is listed only where a wave doubles the cell.", "The dispersion's lines are in the reciprocal axes of the conventional cell, and run from Γ up to the wave that doubles the primitive cell. A point with * is interpolated, which is least sure for the lowest branches, and can make a real mode imaginary. At ζ = 0 the longitudinal modes have their shift for that direction.", "A negative frequency is an imaginary one.", "Wavevectors q are in the reciprocal axes of the conventional cell.", "The remaining notes are on the crystal's structure and ground state.", "The gap of a halide in r²SCAN is typically 25 to 35% too narrow, by our tests."], "caution": "Some of these results are doubtful; see the notes after them.", "structure": {"cell": {"a": 7.041, "c": 17.931}, "sites": [["Rb", "6c", 0, 0, 0.3811], ["K", "3a", 0, 0, 0], ["Al", "9d", 0.5, 0, 0.5], ["F", "18h", 0.1252, 0.8748, 0.1553], ["F", "18h", 0.1471, 0.8529, 0.7367]], "relaxed_in": "r²SCAN", "starting_structure": "a calculated one from the Alexandria database"}, "values": {"has_imaginary_modes": true, "most_imaginary_frequency_cm-1": -28, "most_imaginary_at": "q = (0, 0, 3/2)", "highest_frequency_cm-1": 803, "optical_frequencies_at_gamma_cm-1": [39, 39, 52, 52, 80, 80, 92, 94, 114, 131, 131, 137, 150, 194, 194, 198, 211, 211, 220, 220, 235, 235, 248, 248, 248, 309, 322, 322, 329, 338, 338, 355, 355, 358, 377, 413, 431, 446, 446, 537, 539, 539, 556, 568, 568, 583, 614, 614, 706, 706, 713], "highest_longitudinal_frequency_at_gamma_cm-1": 803, "frequencies_at_zone_boundary_cm-1": {"q = (0, 0, 3/2)": [-28, -28, 35, 35, 71, 72, 72, 73, 73, 75, 104, 109, 116, 148, 148, 188, 190, 190, 202, 202, 204, 211, 211, 237, 237, 244, 257, 257, 308, 320, 320, 334, 338, 338, 354, 355, 355, 378, 417, 431, 451, 451, 539, 539, 547, 560, 569, 569, 583, 614, 614, 700, 700, 794], "q = (0, 1/2, 1)": [-27, 43, 54, 55, 57, 57, 77, 79, 91, 93, 109, 117, 122, 134, 151, 164, 173, 177, 190, 206, 207, 226, 231, 244, 244, 246, 257, 258, 320, 320, 328, 329, 331, 353, 359, 396, 401, 413, 418, 442, 458, 462, 486, 487, 500, 514, 567, 568, 621, 640, 661, 700, 721, 739], "q = (1/2, 0, 1/2)": [30, 38, 39, 46, 49, 72, 75, 88, 90, 98, 116, 123, 125, 126, 141, 154, 160, 181, 197, 210, 215, 228, 232, 235, 240, 253, 254, 259, 320, 320, 325, 327, 331, 355, 362, 389, 401, 413, 425, 441, 454, 457, 493, 499, 500, 514, 567, 568, 626, 639, 664, 707, 713, 726]}, "dispersion_cm-1": {"(ζ, 0, 0)": {"ζ = 0": [0, 0, 0, 39, 39, 52, 76, 80, 80, 92, 94, 114, 131, 132, 137, 150, 194, 194, 198, 211, 211, 220, 223, 235, 238, 248, 248, 248, 309, 322, 329, 335, 339, 355, 355, 358, 377, 396, 413, 431, 446, 446, 537, 539, 556, 564, 568, 583, 614, 614, 640, 706, 708, 713], "ζ = 3/4*": [15, 35, 45, 48, 55, 62, 74, 84, 91, 92, 107, 108, 118, 129, 154, 159, 170, 190, 196, 207, 216, 220, 229, 232, 240, 248, 251, 262, 319, 324, 328, 334, 344, 346, 357, 364, 375, 382, 413, 444, 452, 454, 502, 516, 528, 551, 562, 571, 603, 629, 642, 703, 704, 768], "ζ = 3/2": [-27, 43, 54, 55, 57, 57, 77, 79, 91, 93, 109, 117, 122, 134, 151, 164, 173, 177, 190, 206, 207, 226, 231, 244, 244, 246, 257, 258, 320, 320, 328, 329, 331, 353, 359, 396, 401, 413, 418, 442, 458, 462, 486, 487, 500, 514, 567, 568, 621, 640, 661, 700, 721, 739]}, "(ζ, ζ, 0)": {"ζ = 0": [0, 0, 0, 39, 39, 52, 76, 80, 80, 92, 94, 114, 131, 132, 137, 150, 194, 194, 198, 211, 211, 220, 223, 235, 238, 248, 248, 248, 309, 322, 329, 335, 339, 355, 355, 358, 377, 396, 413, 431, 446, 446, 537, 539, 556, 564, 568, 583, 614, 614, 640, 706, 708, 713], "ζ = 1/3*": [-18, 42, 51, 54, 55, 77, 84, 87, 91, 98, 105, 107, 124, 126, 149, 151, 172, 179, 200, 207, 211, 216, 242, 246, 247, 248, 251, 255, 315, 323, 326, 340, 341, 344, 375, 395, 397, 402, 408, 452, 453, 458, 491, 500, 526, 528, 528, 537, 642, 646, 662, 702, 717, 729], "ζ = 1/2": [-27, 43, 54, 55, 57, 57, 77, 79, 91, 93, 109, 117, 122, 134, 151, 164, 173, 177, 190, 206, 207, 226, 231, 244, 244, 246, 257, 258, 320, 320, 328, 329, 331, 353, 359, 396, 401, 413, 418, 442, 458, 462, 486, 487, 500, 514, 567, 568, 621, 640, 661, 700, 721, 739]}, "(0, 0, ζ)": {"ζ = 0": [0, 0, 0, 39, 39, 52, 52, 80, 80, 92, 100, 114, 131, 131, 150, 172, 194, 194, 198, 211, 211, 220, 220, 235, 235, 248, 248, 252, 309, 322, 322, 330, 339, 339, 355, 355, 358, 377, 418, 431, 446, 446, 537, 539, 539, 558, 568, 568, 583, 614, 614, 706, 706, 803], "ζ = 3/4*": [-25, -25, 46, 46, 53, 58, 58, 76, 76, 83, 94, 109, 139, 139, 141, 179, 193, 193, 201, 210, 210, 212, 212, 235, 235, 248, 254, 254, 309, 321, 321, 331, 338, 338, 355, 355, 357, 377, 417, 431, 449, 449, 539, 539, 542, 560, 569, 569, 583, 614, 614, 703, 703, 798], "ζ = 3/2": [-28, -28, 35, 35, 71, 72, 72, 73, 73, 75, 104, 109, 116, 148, 148, 188, 190, 190, 202, 202, 204, 211, 211, 237, 237, 244, 257, 257, 308, 320, 320, 334, 338, 338, 354, 355, 355, 378, 417, 431, 451, 451, 539, 539, 547, 560, 569, 569, 583, 614, 614, 700, 700, 794]}}, "density_of_states": {"bin_width_cm-1": 40, "percent_of_modes": [2, 10, 9, 7, 5, 10, 7, 1, 11, 5, 4, 5, 4, 5, 2, 3, 2, 4, 1, 0], "percent_imaginary": 1.3}, "mean_frequency_cm-1": null, "zero_point_energy_meV_per_atom": null, "vibrational_entropy_J_per_K_mol_atoms": null, "isochoric_heat_capacity_J_per_K_mol_atoms": null}, "ground_state": {"method": "r²SCAN", "program": "our DFT code", "energy_above_hull_meV_per_atom": 5, "magnetic_order": "none"}, "notes_on_the_results": {"notes": ["There are imaginary modes at 2 of the 4 wavevectors that were calculated. The lowest calculated mode is 28i cm⁻¹ at q = (0, 0, 3/2). It has 49% of its kinetic energy on Rb and 47% on F, and moves the atoms mostly perpendicular to c. So the crystal would distort at 0 K, unless zero-point motion prevents it. Heat can make such a structure stable, which harmonic phonons can't show.", "The sums over the modes don't count as values, since they need every mode to be real. With every imaginary mode, which is 1.3% of all, taken as a real one of the same size, the sums over the zone give a mean frequency of 307 cm⁻¹, a zero-point energy of 57.1 meV per atom, and at 298 K an entropy of 25.2 and a heat capacity of 20.1 J/(K·mol of atoms). The lowest gap in the spectrum runs from 263 to 308 cm⁻¹."]}, "run_times": {"this_property": ["Our DFT code, r²SCAN single point, 17 runs (18 atoms, 4×4×4 k-mesh): 13 to 35 s each on 4 vCPUs (Intel Xeon), summing to 7.2 min.", "Our DFT code, r²SCAN single point, 40 runs (36 atoms, 32 k-points): 7 to 43 s each on 16 vCPUs, summing to 13 min.", "Our DFT code, r²SCAN DFPT permittivity and Born charges with their ground state (18 atoms, 50 k-points, further k-points of its own for the field's response): 14 s on 16 vCPUs (Intel Xeon).", "phonopy, phonon spectrum and thermal properties from given force constants (18 atoms): 6 s on 4 vCPUs (AMD EPYC).", "phonopy, phonon density of states from given force constants (18 atoms): 4 s on 4 vCPUs (AMD EPYC).", "phonopy, phonon dispersion from given force constants (18 atoms): 2 s on 4 vCPUs (AMD EPYC).", "Together these used 4.0 vCPU-hours."]}}